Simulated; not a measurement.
{"formula": "BaCaAg10", "space_group": "Pmmm", "property": "plasma frequency and Fermi velocity", "method": {"name": "r²SCAN", "program": "The DFT code and BoltzTraP2 26.3.1", "known_error": "In our tests on 28 metals, its plasma frequencies missed the measured ones by 13% in the median and were mostly too high, most of all in the magnets Fe and FeSn, at 1.7 and 2.6 times the measured."}, "notes": ["BoltzTraP2 interpolated the bands from 2436 irreducible k-points. The sums over the Fermi surface are at 300 K, without spin–orbit coupling. The plasma frequency is Drude's, unscreened. All electrons are taken to have one mean free path λ, which isn't calculated. Correlations that make electrons heavier are left out."], "structure": {"cell": {"a": 4.628, "b": 5.704, "c": 9.862}, "sites": [["Ba", "1a", 0, 0, 0], ["Ca", "1g", 0, 0.5, 0.5], ["Ag", "1d", 0.5, 0, 0.5], ["Ag", "1f", 0.5, 0.5, 0], ["Ag", "2q", 0, 0, 0.3426], ["Ag", "2r", 0, 0.5, 0.1802], ["Ag", "4v", 0.5, 0.2533, 0.2568]], "relaxed_in": "r²SCAN", "starting_structure": "a calculated one from the Alexandria database"}, "values": {"plasma_frequency_eV": 5.1, "rms_fermi_velocity_1e5_m_per_s": 7.72, "resistivity_times_mean_free_path_1e-16_ohm_m2": 15.6, "lowest_plasma_frequency_eV": 4.2, "highest_plasma_frequency_eV": 6.53, "resistivity_times_mean_free_path_along_best_axis_1e-16_ohm_m2": 10.6, "resistivity_times_mean_free_path_along_worst_axis_1e-16_ohm_m2": 20.8}, "ground_state": {"method": "r²SCAN", "program": "dft", "energy_above_hull_meV_per_atom": 2, "magnetic_order": "none"}, "notes_on_the_results": {"notes": ["The plasma frequency is 6.53 eV along a, 4.22 along b and 4.20 along c, with a root mean square of 5.10. On their own k-mesh, these sums have 0.36 states per eV and atom at the Fermi level.", "The resistivity times λ is 10.6 × 10⁻¹⁶ Ω m² along a, 20.2 along c and 20.8 along b, with a harmonic mean of 15.6."]}, "run_times": {"this_property": ["r²SCAN single point with band energies, 13 runs (12 atoms, 180 k-points): from 12 s (bands at 60 k-points) to 43 s (bands at 320 k-points) on 16 vCPUs (AMD EPYC), summing to 5.9 min.", "BoltzTraP2, band interpolation and Boltzmann transport, 5 runs (12 atoms): from 7 s (7 bands, 60 irreducible k-points) to 42 s (8 bands, 2,436 irreducible k-points) on 4 vCPUs (AMD EPYC), summing to 82 s.", "Together these used 1.7 vCPU-hours."]}}